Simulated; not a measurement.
{"formula": "Y2RuPtC", "space_group": "P4/mmm", "property": "optical response and colour of a metal", "method": {"name": "r²SCAN", "program": "dft", "known_error": "In our tests on 21 metals, its reflectance near 633 nm missed the measured one by 4 percentage points in the median, but by 19 to 28 in copper, TiN and AuAl₂, and in an earlier test by 38 in VN."}, "notes": ["The spectrum is that of independent particles, without local fields or spin–orbit coupling. The free electrons' damping isn't calculated, but taken as 0.1 eV. The transitions between bands are smeared by 0.1 eV, and their lifetimes, which would smooth peaks and dips, are left out.", "A reflectance is a flat surface's at normal incidence, and the colour is that of its mirror reflection in daylight. They and ε are means over polarisations. The film is free-standing and has that mean ε, and the sunlight is AM1.5G. The sphere is far smaller than the wavelength, and a value for a range is a mean over photon energy.", "These are the figures of the magnetic order that is given, and can change much with that order. The plasma energy and colour can be far off if the moments are false.", "The lowest plasmon is taken as the first energy at which ε₁ rises through zero with an ε₂ under 2, or under 5 if that zero is sharp. The strongest peak of energy loss can lie far higher. Over 8 eV ε₁ often grazes zero, so the plasmon can be many eV wide, and another zero could have counted. Its energy hasn't been tested against measurement."], "caution": "The crystal's structure or ground state is in some doubt; see the notes after the results.", "values": {"unscreened_plasma_energy_of_free_electrons_eV": 4.89, "least_unscreened_plasma_energy_over_polarisations_eV": 3.3, "polarisation_of_plasmon_and_onset": "along c", "lowest_plasmon_eV": 8.23, "interband_onset_eV": null, "reflectance_percent": {"450 nm": 38, "550 nm": 42, "633 nm": 51, "650 nm": 53}, "permittivity_at_633_nm": {"ε1": -3.5, "ε2": 9.3}, "interband_ε2": {"0.5 eV": 74, "0.75 eV": 35, "1 eV": 20, "1.25 eV": 20, "1.5 eV": 12, "2 eV": 8.9, "3 eV": 10, "5 eV": 6.9}, "plasmonic_quality_−ε1/ε2_at_633_nm": 0.38, "colour_CIELAB": {"L*": 72, "a*": 6, "b*": 6, "C*": 9}, "sunlight_absorbed_by_an_opaque_piece_percent": 40, "daylight_through_a_10_nm_film_percent": 43, "width_of_hyperbolic_range_eV": 0.0, "absorption_of_a_small_sphere_in_water_um2_per_um3": {"400 to 700 nm": 24, "700 to 1350 nm": 6.8}, "mean_interband_ε2_from_800_to_2500_nm": 28}, "structure": {"cell": {"a": 4.92, "c": 3.823}, "sites": [["Y", "2e", 0, 0.5, 0.5], ["Ru", "1a", 0, 0, 0], ["Pt", "1c", 0.5, 0.5, 0], ["C", "1b", 0, 0, 0.5]], "relaxed_in": "r²SCAN", "starting_structure": "a calculated one from the Alexandria database"}, "ground_state": {"method": "r²SCAN", "program": "dft", "energy_above_hull_meV_per_atom": 95, "magnetic_order": "antiferromagnetic", "kind_of_order_is_decided_in_this_method": false}, "notes_on_the_results": {"notes": ["The free electrons' plasma energy is 4.89 eV (3.3 across c and 7.1 along c). The plasmon is given for light polarised along c, where the crystal conducts best. That polarisation's ε₁ first rises through zero at 2.23 eV, but with an ε₂ of 13 that is too damped to count as a plasmon. The lowest zero that is sharp, or has little loss, is the plasmon at 8.23 eV.", "For light polarised along c, the ε₂ of the transitions between bands is already over 1 at 0.3 eV, the lowest energy that is looked at, so no onset is given. A clear window, in which it stays under 1 just above the plasmon, is looked for only where the plasmon lies under 5 eV.", "The absorption of a small sphere of it in water has no strong, clear peak between 0.5 and 5 eV, but rises to 52 μm² per μm³ by 5 eV. The sphere's plasmon needs ε₁ near −3.5 and a small ε₂.", "From 4.62 eV to 6.17 eV, ε₁ is negative for one polarisation and positive for another, and that is the widest of several such stretches. But to count as hyperbolic it has to be larger in size than ε₂ in both, and no such range is 0.05 eV wide. Within that stretch it comes nearest at 5.32 eV, where ε is 1.9 + 6.9i across c and −2.3 + 8.2i along c.", "The remaining notes are on the crystal's structure and ground state.", "The magnetic order is undecided, since the lowest states are too close to rank with confidence. Only some starts reach its moments, and DFT often gives such a metal moments that the real one lacks, so this one's may not be real."]}, "run_times": {"this_property": ["r²SCAN single point with independent-particle optics (10 atoms, 450 k-points, 225-point k-mesh for the optics, 157 bands, k·p interpolation between the k-points, spin-polarised): 2.6 min on 4 vCPUs (AMD EPYC)."]}}